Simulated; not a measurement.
{"formula": "Bi2O2(SO4)", "space_group": "C2/c", "property": "Seebeck coefficient against doping and temperature", "of": {"carriers": "holes"}, "method": {"name": "Boltzmann equation at a constant relaxation time, on HSE06's bands with spin–orbit coupling, as our own script fitted them to its levels and r²SCAN's", "program": "The DFT code and BoltzTraP2 26.3.1"}, "notes": ["BoltzTraP2 interpolated the bands from 222 k-points that symmetry leaves distinct, and misses further points near the edges by about 1 meV.", "Each mass is that of one parabolic band with as many holes and the same conductivity or Seebeck coefficient.", "The values without an axis are for grains of all orientations side by side. In so low a symmetry the axes are the conductivity's principal ones, which are found anew at each doping and temperature.", "While one sign of carrier conducts, the coefficient depends on how the relaxation time changes with energy, and not on its length. The second set of values has scattering in proportion to the density of states, which in doped crystals missed measurements by more, nearly always falling short, and sometimes had the wrong sign.", "The highest power factor is sought among the dopings of 10¹⁷ to 10²¹ per cm³ that give the coefficient the carriers' own sign, and leave the Fermi level within 0.5 eV of the gap.", "Doping only moves the Fermi level in the static crystal's bands, which is crude at 10²¹ per cm³. Phonon drag and polarons are left out, and whether the crystal can be so doped or so heated isn't calculated.", "The remaining notes are on the crystal's structure and ground state.", "With spin–orbit coupling a gap in r²SCAN is usually too narrow, so it needn't be nearer the real one than the gap without."], "caution": "Some of these results are doubtful; see the notes after them.", "values": {"net_doping_per_cm3": [1e+18, 1e+19, 1e+20, 1e+21], "seebeck_coefficient_microvolt_per_K": {"300 K": [614, 416, 223, 64], "600 K": [693, 494, 298, 115], "900 K": [740, 541, 344, 156]}, "seebeck_coefficient_with_scattering_by_density_of_states_microvolt_per_K": {"300 K": [567, 370, 184, 40], "600 K": [651, 452, 257, 71], "900 K": [693, 495, 297, 105]}, "seebeck_coefficient_by_axis_microvolt_per_K": {"best conducting": {"300 K": [618, 420, 227, 61], "600 K": [688, 490, 292, 102], "900 K": [725, 526, 328, 133]}, "second": {"300 K": [616, 418, 224, 59], "600 K": [688, 489, 292, 105], "900 K": [729, 531, 333, 142]}, "third": {"300 K": [590, 393, 205, 96], "600 K": [726, 529, 337, 184], "900 K": [808, 609, 413, 232]}}, "conductivity_over_relaxation_time_1e18_per_ohm_m_s": {"300 K": [0.017, 0.17, 1.7, 14], "600 K": [0.014, 0.14, 1.4, 12], "900 K": [0.012, 0.12, 1.1, 9.9]}, "conductivity_over_relaxation_time_by_axis_1e18_per_ohm_m_s": {"best conducting": {"300 K": [0.024, 0.24, 2.4, 20], "600 K": [0.02, 0.2, 2.0, 16], "900 K": [0.016, 0.16, 1.6, 13]}, "second": {"300 K": [0.021, 0.21, 2.0, 16], "600 K": [0.017, 0.17, 1.7, 14], "900 K": [0.013, 0.13, 1.3, 11]}, "third": {"300 K": [0.0065, 0.064, 0.58, 4.7], "600 K": [0.0054, 0.054, 0.53, 5.4], "900 K": [0.0057, 0.057, 0.57, 5.9]}}, "fermi_level_below_the_valence_band_top_eV": {"300 K": [-0.12, -0.06, 0.0, 0.12], "600 K": [-0.3, -0.18, -0.06, 0.1], "900 K": [-0.5, -0.33, -0.14, 0.07]}, "conductivity_mass_in_electron_masses": {"300 K": [1.6, 1.6, 1.7, 2.1], "600 K": [2.0, 2.0, 2.0, 2.4], "900 K": [2.4, 2.4, 2.5, 2.8]}, "seebeck_mass_in_electron_masses": {"300 K": [2.5, 2.5, 2.5, 2.2], "600 K": [2.3, 2.3, 2.3, 2.1], "900 K": [2.2, 2.2, 2.2, 2.2]}, "highest_power_factor_over_relaxation_time_1e10_W_per_m_K2_s": {"300 K": 9.2, "600 K": 18, "900 K": 24}, "doping_at_that_power_factor_per_cm3": {"300 K": 2e+20, "600 K": 5e+20, "900 K": 8e+20}, "seebeck_coefficient_at_that_power_factor_microvolt_per_K": {"300 K": 158, "600 K": 172, "900 K": 176}, "gap_of_these_bands_eV": 3.4}, "structure": {"cell": {"a": 14.227, "b": 4.229, "c": 8.191, "beta": 106.66}, "sites": [["Bi", "8f", 0.1678, -0.0115, 0.0833], ["S", "4e", 0, 0.4499, 0.25], ["O", "8f", 0.0084, 0.246, 0.4006], ["O", "8f", 0.09, 0.3561, 0.7826], ["O", "8f", 0.248, 0.4735, 0.622]], "relaxed_in": "r²SCAN", "starting_structure": "a calculated one from the Open Quantum Materials Database"}, "ground_state": {"method": "r²SCAN", "program": "dft", "energy_above_hull_meV_per_atom": 0, "magnetic_order": "none"}, "notes_on_the_results": {"notes": ["The bands are r²SCAN's, corrected by a fit to HSE06's own levels at 37 k-points. Near the edges the fit misses a point that is left out of it by about 4 meV, on average.", "The bands have a gap of 3.40 eV, against a gap of 2.69 eV in r²SCAN with spin–orbit coupling.", "Within 0.3 eV of their top, the valence bands have maxima at the zone-boundary point k = (0.5, 0.5, 0) (2 valleys). Here k is in the reciprocal axes of the conventional cell. Valleys with a barrier of under 15 meV between them count as one.", "The remaining notes are on the crystal's structure and ground state.", "Without spin–orbit coupling, a wide gap in r²SCAN of an oxide of Bi is typically within about 10% of the measured edge of absorption."], "on_the_method": {"known_error": "In our only tests with gaps over 1 eV in r²SCAN, on three oxides and TiCoSb, whose gaps reach 2.2 eV, it fell short of all 14 measured coefficients, typically by a third."}}, "run_times": {"this_property": ["r²SCAN+SOC single point with band energies, 5 runs (18 atoms, 36 k-points): from 12 s (bands at 7 k-points) to 36 s (bands at 82 k-points) on 16 vCPUs (AMD EPYC), summing to 2.2 min.", "Gaussian-process model of a hybrid's correction to the bands, 3 runs: 1 s each on 4 vCPUs (AMD EPYC), summing to 3 s.", "HSE06+SOC single point with band energies, 2 runs (18 atoms, 16 k-points, light settings): 2.3 min (bands at 12 k-points) and 3.2 min (bands at 18 k-points) on 16 vCPUs (AMD EPYC).", "BoltzTraP2, band interpolation and Boltzmann transport (18 atoms, 8 bands, 222 irreducible k-points): 3 s on 4 vCPUs (AMD EPYC).", "BoltzTraP2, band interpolation and search for valleys (18 atoms, 8 bands, 222 irreducible k-points): 2 s on 4 vCPUs (AMD EPYC).", "Together these used 2.1 vCPU-hours."]}}